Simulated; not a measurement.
{"formula": "Ba3Ga4O9", "space_group": "P-1", "property": "surface energy and band edges", "of": {"face": "(1 0 0)", "termination": "O, with Ba at 0.12 Å, Ba at 0.94 Å, O at 1.03 Å and O at 1.21 Å beneath it as cut"}, "method": {"name": "r²SCAN on a slab, with HSE06 for the band edges that are marked so", "program": "dft", "known_error": "In our tests on ten faces, ionisation energies were on average 0.4 eV off in HSE06 and 0.8 in r²SCAN, and up to 1.1 and 1.7 too low (MgO), and seven faces' affinities 0.3 and 0.4 eV off on average, and up to 0.9 and 1.2; the surface energy is untested."}, "notes": ["The band edges are the crystal's own, and leave out the face's states in the gap.", "The cut breaks 12.2 Ba–O (2.50 to 3.03 Å) bonds per nm², for the two new faces together.", "The slab is bare and stoichiometric. A learned potential (PET-OMat) chose its cut and starting positions, from which r²SCAN relaxed it, with its middle held. A reconstruction may have been missed.", "The remaining notes are on the crystal's structure and ground state.", "The gap in r²SCAN is typically 20 to 30% too narrow, by our tests."], "structure": {"cell": {"a": 7.036, "b": 8.292, "c": 9.959, "alpha": 85.29, "beta": 73.96, "gamma": 73.74}, "sites": [["Ba", "2i", 0.053, 0.0558, 0.1884], ["Ba", "2i", 0.1789, 0.5629, 0.1584], ["Ba", "2i", 0.2962, 0.2181, 0.4654], ["Ga", "2i", 0.2592, 0.7321, 0.433], ["Ga", "2i", 0.3325, 0.5581, 0.7288], ["Ga", "2i", 0.407, 0.1803, 0.8032], ["Ga", "2i", 0.4356, 0.8171, 0.9127], ["O", "2i", 0.0348, 0.7996, 0.3651], ["O", "2i", 0.1925, 0.7173, 0.6246], ["O", "2i", 0.2211, 0.3786, 0.7754], ["O", "2i", 0.2638, 0.0286, 0.8887], ["O", "2i", 0.2846, 0.6718, 0.8927], ["O", "2i", 0.3048, 0.235, 0.1973], ["O", "2i", 0.3912, 0.5146, 0.361], ["O", "2i", 0.4122, 0.7927, 0.1027], ["O", "2i", 0.428, 0.8799, 0.3788]], "relaxed_in": "r²SCAN", "starting_structure": "a calculated one from the Materials Project", "slab": {"atoms": 96, "thickness_A": 19.5, "surface_cell": {"a": 8.29, "b": 9.96, "gamma": 85.3}}}, "values": {"surface_energy_J_per_m2": 0.68, "ionisation_energy_eV": 5.04, "electron_affinity_eV": 1.42, "ionisation_energy_hse06_eV": 5.77, "electron_affinity_hse06_eV": 1.09, "gap_at_face_eV": 3.43, "filled_surface_states_above_valence_top_eV": 0.18, "tensile_surface_stress_averaged_over_directions_N_per_m": 0.4, "outer_atoms_move_out_from_slab_middle_A": {"O": -0.09}}, "ground_state": {"method": "r²SCAN", "program": "dft", "energy_above_hull_meV_per_atom": 0, "magnetic_order": "none"}, "run_times": {"this_property": ["The learned potential PET-OMat, first guess at the structure, which DFT may not use (32 atoms): 9 s on 4 vCPUs (AMD EPYC).", "The learned potential PET-OMat, screening and relaxations of candidate slabs, 3 runs (at most 128 atoms): from 1.9 min (1 face) to 18 min (16 faces) on 16 vCPUs, summing to 25 min.", "r²SCAN relaxation in a fixed cell (64 atoms, 4 k-points, cell with vacuum, 5 steps): 60 s on 16 vCPUs (AMD EPYC).", "r²SCAN relaxation in a fixed cell (64 atoms, 6 k-points, cell with vacuum, 7 steps): 4 s on one H100 GPU.", "r²SCAN single point, 2 runs: 13 s (32 atoms, 36 k-points) and 28 s (64 atoms, 9 k-points, cell with vacuum) on 16 vCPUs.", "r²SCAN single point, 2 runs (32 atoms): 16 s (3×3×3 k-mesh) and 54 s (36 k-points) on 4 vCPUs.", "r²SCAN single point (64 atoms, 9 k-points, cell with vacuum): 4 s on one H100 GPU.", "r²SCAN relaxation in a fixed cell, 4 runs (cell with vacuum): from 44 s (64 atoms, 6 k-points, 7 steps) to 2.2 min (96 atoms, 6 k-points, 7 steps) on 16 vCPUs (AMD EPYC), summing to 4.7 min.", "r²SCAN single point, 8 runs (cell with vacuum): from 14 s (64 atoms, 4 k-points) to 73 s (96 atoms, 9 k-points) on 16 vCPUs (AMD EPYC), summing to 5.4 min.", "r²SCAN single point with band energies, 4 runs: from 7 s (32 atoms, 18 k-points, bands at 1 k-point) to 2.6 min (96 atoms, 9 k-points, bands at 17 k-points, cell with vacuum) on 16 vCPUs (AMD EPYC), summing to 6.4 min.", "r²SCAN single point with band energies (32 atoms, 12 k-points, bands at 1 k-point): 14 s on 4 vCPUs (AMD EPYC).", "HSE06 single point with band energies (32 atoms, 12 k-points, bands at 1 k-point): 28 s on 16 vCPUs (AMD EPYC).", "HSE06 single point, 3 runs (64 atoms, 4 k-points, cell with vacuum): 71 s to 1.8 min each on 16 vCPUs (AMD EPYC), summing to 4.5 min.", "Together these used 13 vCPU-hours and 8 s of an H100.", "These runs were for 3 cuts of its faces together."]}}